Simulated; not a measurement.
{"formula": "PdCuAg2", "space_group": "F-43m", "property": "Bader charges", "method": {"name": "r²SCAN, with Bader's analysis of the density", "program": "our DFT code", "known_error": "In our tests on over 100 crystals, our DFT code's and VASP's mean charges of an element differed by 0.01 e in the median, and by about 0.3 e at most, in perchlorates, where our DFT code's match a calculation with all the electrons."}, "notes": ["A Bader charge is not an oxidation state: in a salt it's usually smaller, and in an alloy it also counts how the atoms share the space.", "Our own script averages the atoms' charges, and gives any maximum of the density on a bond between two like atoms of a non-metal or metalloid to those atoms.", "Electrons between the atoms, as in an electride, count as an atom's unless the density has a maximum there."], "structure": {"cell": {"a": 6.258}, "sites": [["Pd", "4a", 0, 0, 0], ["Cu", "4c", 0.25, 0.25, 0.25], ["Ag", "4b", 0.5, 0.5, 0.5], ["Ag", "4d", 0.75, 0.75, 0.75]], "relaxed_in": "r²SCAN", "starting_structure": "a calculated one from the Open Quantum Materials Database"}, "values": {"mean_charges_e": {"Pd": -0.27, "Cu": 0.19, "Ag": 0.04}, "mean_basin_volumes_Å3": {"Pd": 17.0, "Cu": 12.6, "Ag": 15.8}}, "ground_state": {"method": "r²SCAN", "program": "our DFT code", "energy_above_hull_meV_per_atom": 99, "magnetic_order": "none"}, "run_times": {"this_property": ["Our DFT code, r²SCAN single point with Bader charges (4 atoms, 15×15×15 k-mesh): 21 s on 4 vCPUs (Intel Xeon)."]}}